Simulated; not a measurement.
{"formula": "Rh2TaIn", "space_group": "P4/mmm", "property": "electric field gradients and quadrupole couplings", "method": {"name": "r²SCAN", "program": "dft", "known_error": "In our tests on 74 crystals, 83 quadrupole couplings of various elements lay typically 10% from the measured ones, and within 25% four times in five, though small ones can be far off."}, "notes": ["The gradients are for atoms at rest. Vzz is the tensor's principal value of largest size. A coupling is the size of eQVzz/h, for the isotope's tabulated quadrupole moment Q (Stone, IAEA, INDC(NDS)-0833, 2021).", "Spin–orbit coupling is left out, which can move the gradients at and beside Ta and In. In our tests it moved some heavy elements' by next to nothing, and Bi's in Bi₂Se₃ by over half."], "caution": "Some of these results are doubtful; see the notes after them.", "structure": {"cell": {"a": 2.956, "c": 7.366}, "sites": [["Rh", "2g", 0, 0, 0.2412], ["Ta", "1c", 0.5, 0.5, 0], ["In", "1d", 0.5, 0.5, 0.5]], "relaxed_in": "r²SCAN", "starting_structure": "a calculated one from the Alexandria database"}, "values": {"sites": {"Rh": {"Vzz_1e21_V_per_m2": 1.49, "asymmetry": 0.0}, "Ta": {"Vzz_1e21_V_per_m2": 4.04, "asymmetry": 0.0, "isotope": "181Ta", "quadrupole_coupling_size_MHz": 310, "highest_NQR_line_MHz": 66.4}, "In": {"Vzz_1e21_V_per_m2": -3.86, "asymmetry": 0.0, "Vzz_axis": "along c", "isotope": "115In", "quadrupole_coupling_size_MHz": 72.1, "highest_NQR_line_MHz": 12.0}}}, "ground_state": {"method": "r²SCAN", "program": "dft", "energy_above_hull_meV_per_atom": 1, "magnetic_order": "none"}, "notes_on_the_results": {"notes": ["By Löwdin's projections, In's p orbital along the axis of Vzz holds 0.85 electrons, and the two across it 0.72 each on average. These counts move charge from anions to cations, so they compare only between sites with like neighbours, and to about 0.03 electron. In our tests an imbalance of under 0.2 electron followed the gradient poorly.", "At Rh and Ta, a coarser mesh of k-points may change the gradient by up to a quarter, or by 0.04 × 10²¹ V/m² where it is small."]}, "run_times": {"this_property": ["r²SCAN single point with electric field gradients (4 atoms, 15,680 k-points): 13 s on 16 vCPUs (AMD EPYC).", "r²SCAN single point with electric field gradients (4 atoms, 6,174 k-points): 23 s on 4 vCPUs (AMD EPYC).", "r²SCAN single point (4 atoms, 3,388 k-points): 15 s on 4 vCPUs (AMD EPYC).", "Together these used 6.0 vCPU-minutes."]}}